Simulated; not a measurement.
{"formula": "Zn2(HPO3)2·5H2O", "space_group": "P-1", "property": "orbital make-up of the electronic states", "method": {"name": "r²SCAN, with Löwdin's projections of the states", "program": "our DFT code", "known_error": "In our tests on 61 crystals, our DFT code and VASP agreed within 0.05 eV on a centre and 1 point on a share nine times in ten, but another choice of orbitals often changes a share by 10 to 60% of itself, and typically moves a centre by 0.1 eV, or by 0.3 for an early metal's d and 0.7 for a metal's p."}, "notes": ["Our DFT code projects the states on free atoms' orbitals, made orthogonal by Löwdin's method, and our own script averages over energy, so counts and shares are approximate.", "A shell's centre is the mean energy of the middle 80% of its filled states, over all its element's atoms, and its marks are the means around their 10% and 90% points. Its count includes its share of the bonds, so a formally empty shell has one too.", "What a shell has below the lowest energy that is counted, as in the 2s bands of N, O and F, is left out, so its count can be short.", "In our tests against measurement (in arXiv:1505.05245 and arXiv:2007.11150), r²SCAN put the d states of Zn and Cd 1.6 to 3.2 eV too high.", "Energies are from the valence-band top, and states are counted down to −12 eV, or −17 for Zn 3d. A shell may have gaps between its marks, so its centre is a mean and needn't be a level. Weight in a distant band can pull a mark far out, and the centre too.", "The shares of the highest filled and the lowest empty state are means over any states that are degenerate with them. Those within 0.3 eV can differ, since a flatter band nearby can outweigh that state.", "The remaining notes are on the crystal's structure and ground state.", "The gap in r²SCAN is typically 20 to 30% too narrow, by our tests."], "caution": "Some of these results are doubtful; see the notes after them.", "values": {"filled_shells": {"Zn 3d": {"electrons_per_atom": 10.0, "centre_eV": -3.57, "lower_mark_eV": -5.2, "upper_mark_eV": -1.4}, "H 1s": {"electrons_per_atom": 0.5, "centre_eV": -5.78, "lower_mark_eV": -7.8, "upper_mark_eV": -1.3}, "P 3p": {"electrons_per_atom": 1.5, "centre_eV": -5.21, "lower_mark_eV": -7.5, "upper_mark_eV": -2.6}, "O 2p": {"electrons_per_atom": 5.1, "centre_eV": -3.15, "lower_mark_eV": -7.0, "upper_mark_eV": -0.7}}, "shares_within_0.3_eV_of_the_valence_band_top_percent": {"O 2p": 78, "Zn 3d": 19, "the rest": 2}, "shares_within_0.3_eV_of_the_conduction_band_bottom_percent": {"H 1s": 28, "O 2p": 8, "P 3p": 6, "the rest": 58}, "shares_of_the_highest_filled_state_percent": {"O 2p": 78, "Zn 3d": 19, "the rest": 2}, "shares_of_the_lowest_empty_state_percent": {"H 1s": 33, "O 2p": 6, "P 3p": 6, "the rest": 54}}, "structure": {"cell": {"a": 7.474, "b": 7.585, "c": 9.42, "alpha": 88.95, "beta": 89.93, "gamma": 85.75}, "sites": [["Zn", "1a", 0, 0, 0], ["Zn", "1h", 0.5, 0.5, 0.5], ["Zn", "2i", -0.0023, 0.4998, 0.2496], ["H", "2i", 0.0393, 0.0843, 0.2595], ["H", "2i", 0.0301, 0.879, 0.2728], ["H", "2i", 0.2316, 0.1124, 0.4813], ["H", "2i", 0.2397, 0.2333, 0.9475], ["H", "2i", 0.2443, 0.7376, 0.6046], ["H", "2i", 0.3399, 0.0556, 0.9004], ["H", "2i", 0.4036, 0.6623, 0.978], ["H", "2i", 0.4052, 0.398, 0.7613], ["H", "2i", 0.3877, 0.0493, 0.1619], ["H", "2i", 0.387, 0.6015, 0.2489], ["H", "2i", 0.425, 0.8116, 0.658], ["H", "2i", 0.468, 0.9044, 0.2663], ["P", "2i", 0.1375, 0.2794, 0.4864], ["P", "2i", 0.2287, 0.6061, 0.9872], ["O", "2i", 0.0053, 0.7187, 0.6333], ["O", "2i", 0.0535, 0.2892, 0.6344], ["O", "2i", 0.0779, 0.9731, 0.2139], ["O", "2i", 0.094, 0.7562, 0.9479], ["O", "2i", 0.2184, 0.4587, 0.8767], ["O", "2i", 0.2137, 0.5341, 0.1395], ["O", "2i", 0.2586, 0.1076, 0.9733], ["O", "2i", 0.2601, 0.424, 0.4538], ["O", "2i", 0.3741, 0.7319, 0.5915], ["O", "2i", 0.4917, 0.0175, 0.2218], ["O", "2i", 0.4921, 0.6436, 0.2971]], "relaxed_in": "r²SCAN", "starting_structure": "a measured one from the Crystallography Open Database"}, "ground_state": {"method": "r²SCAN", "program": "our DFT code", "energy_above_hull_meV_per_atom": 10, "magnetic_order": "none"}, "notes_on_the_results": {"notes": ["The rest of the states lies in shells that aren't named, such as most elements' outer s, or in no orbital, as between the atoms. At the conduction-band bottom it is so large that the named shells are a poor description. Most metals' empty p shells aren't projected on, so their neighbours' counts and shares take in part of that weight."]}, "run_times": {"this_property": ["Our DFT code, r²SCAN single point with density of states (54 atoms, 48 k-points, 384-point k-mesh for the density of states): 2.2 min on 16 vCPUs (AMD EPYC)."]}}